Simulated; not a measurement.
{"formula": "C12H7CuF5N", "space_group": "P-1", "property": "relaxed structure and formation energy", "method": {"name": "r²SCAN+rVV10", "program": "dft", "known_error": "On molecular and organic crystals with hydrogen in our tests, none with a Hubbard U, it put 14 formation energies 0.1 eV per atom below their measured enthalpies, and made volumes 5% too small, on average. Its competing phases and elements may have used any of our builds. Put on one zero, their energies agreed within 0.13 meV per atom in nine of ten, but about one magnetic run in fifty ended in another state."}, "notes": ["The hull is built from a list of measured and predicted phases of these elements, in the same method. Most of those were relaxed by a learned potential and then loosely by DFT, which in a few left the potential's cell as it was.", "In our tests the cohesive energies of 22 transition metals missed by 0.4 eV per atom on average, and a compound carries its elements' errors in proportion.", "The formation energy leaves out zero-point energy, which matters with so much hydrogen.", "The cohesive energy is relative to free atoms, and not to free molecules.", "An organic compound can lie far above the hull and still keep, since its bonds change only over high barriers.", "The groups are judged by their atoms' distances, and leave out bonds to metals.", "A label such as H1 counts that element's sites, in the structure's order.", "The formation energy is relative to N₂ molecules, H₂ molecules, fcc Cu, graphite and F₂ molecules.", "Our list of phases has no other structure of this formula, so none was compared.", "r²SCAN+rVV10 puts Cu's and Ag's filled d levels too high, so such a compound's gap is typically 0.6 to 1.1 eV too narrow, and can close."], "values": {"formation_energy_eV_per_atom": -0.349, "energy_above_hull_meV_per_atom": 388, "cohesive_energy_eV_per_atom": 5.05, "band_gap_eV": 2.16, "gap_is_direct": true, "least_direct_gap_eV": 2.16, "density_g_per_cm3": 1.99, "volume_Å3_per_atom": 10.4, "magnetic_order": "none", "covalent_groups_of_non_metals_per_formula_unit": {"C6H7N": 1, "C6F5": 1}, "dimensions_of_bonding": 0, "is_polar": false, "nearest_neighbours_Å": {"H–C": 1.08, "C–F": 1.34, "N–C": 1.35, "C–C": 1.38, "Cu–C": 1.86}, "neighbours": {"N": "2 C at 1.35 Å (118° apart) and 1 Cu at 1.87 Å", "H1, H2, H3, H4, H5, H6 and H7": "1 C at 1.08 to 1.10 Å", "Cu": "1 C at 1.86 Å and 1 N at 1.87 Å (C–Cu–N 177°)", "C1 and C12": "1 H at 1.08 Å and 2 C at 1.38 to 1.39 Å (C–C–C 120°)", "C2, C3, C6, C10 and C11": "1 F at 1.34 to 1.36 Å and 2 C at 1.38 to 1.39 Å", "C4 and C9": "1 H at 1.08 Å, 1 N at 1.35 Å and 1 C at 1.38 Å (N–C–C 122°)", "C5": "2 C at 1.39 Å (115° apart) and 1 Cu at 1.86 Å", "C7": "3 C (2 at 1.39 and 1 at 1.49 Å)", "C8": "3 H (2 at 1.09 and 1 at 1.10 Å) and 1 C at 1.49 Å", "F1, F2, F3, F4 and F5": "1 C at 1.34 to 1.36 Å"}, "shortest_distances_of_other_pairs_Å": {"Cu–Cu": 3.32}, "lowest_mixture_of_other_formulas": [{"formula": "NH4(HF)3F", "space_group": "R3c", "share_of_atoms": 0.462, "formation_energy_eV_per_atom": -1.365, "structure_is_from": "the Materials Project"}, {"formula": "C", "share_of_atoms": 0.462}, {"formula": "CuF2", "space_group": "P2_1/c", "share_of_atoms": 0.058, "formation_energy_eV_per_atom": -1.855, "structure_is_from": "the Materials Project"}, {"formula": "Cu", "share_of_atoms": 0.019}], "energy_above_that_mixture_meV_per_atom": 388}, "structure": {"cell": {"a": 5.876, "b": 6.99, "c": 13.216, "alpha": 91.57, "beta": 91.72, "gamma": 94.38}, "sites": [["N", "2i", 0.0771, 0.2134, 0.3624], ["H", "2i", 0.1471, 0.9321, 0.8659], ["H", "2i", 0.123, 0.1967, 0.0001], ["H", "2i", 0.2385, 0.9148, 0.6846], ["H", "2i", 0.408, 0.2779, 0.0354], ["H", "2i", 0.4026, 0.3387, 0.3942], ["H", "2i", 0.3201, 0.0308, 0.0358], ["H", "2i", 0.5229, 0.3233, 0.2165], ["Cu", "2i", 0.0102, 0.7639, 0.5031], ["C", "2i", 0.0188, 0.8729, 0.8108], ["C", "2i", 0.0271, 0.3876, 0.8029], ["C", "2i", 0.0665, 0.3635, 0.7007], ["C", "2i", 0.0725, 0.8619, 0.7099], ["C", "2i", 0.0893, 0.7276, 0.3689], ["C", "2i", 0.182, 0.6809, 0.1613], ["C", "2i", 0.1989, 0.1914, 0.1595], ["C", "2i", 0.2662, 0.1749, 0.0517], ["C", "2i", 0.2867, 0.278, 0.3344], ["C", "2i", 0.2956, 0.7931, 0.3292], ["C", "2i", 0.3447, 0.7723, 0.2277], ["C", "2i", 0.3527, 0.2682, 0.235], ["F", "2i", 0.1842, 0.477, 0.8672], ["F", "2i", 0.2274, 0.6568, 0.0632], ["F", "2i", 0.272, 0.4369, 0.6695], ["F", "2i", 0.4603, 0.8851, 0.3902], ["F", "2i", 0.4547, 0.1594, 0.8084]], "relaxed_in": "r²SCAN+rVV10", "before_relaxation": {"source": "a measured one from the Crystallography Open Database", "space_group": "P-1", "cell": {"a": 5.978, "b": 7.223, "c": 13.47, "alpha": 91.63, "beta": 90.3, "gamma": 95.32}, "sites": [["N", "2i", 0.0753, 0.2192, 0.3627], ["H", "2i", 0.1188, 0.9248, 0.8536], ["H", "2i", 0.1438, 0.1258, 0.0162], ["H", "2i", 0.2142, 0.9072, 0.6873], ["H", "2i", 0.3129, 0.3094, 0.0323], ["H", "2i", 0.3865, 0.3396, 0.3822], ["H", "2i", 0.3981, 0.1092, 0.0499], ["H", "2i", 0.4982, 0.322, 0.2183], ["Cu", "2i", 0.0117, 0.7568, 0.5024], ["C", "2i", 0.0119, 0.8706, 0.8063], ["C", "2i", 0.0205, 0.382, 0.8012], ["C", "2i", 0.0615, 0.3612, 0.7008], ["C", "2i", 0.0685, 0.8586, 0.707], ["C", "2i", 0.0888, 0.7267, 0.3673], ["C", "2i", 0.1853, 0.6885, 0.1628], ["C", "2i", 0.2018, 0.1967, 0.1629], ["C", "2i", 0.2701, 0.1842, 0.0561], ["C", "2i", 0.2831, 0.2848, 0.3336], ["C", "2i", 0.2926, 0.7947, 0.3265], ["C", "2i", 0.3423, 0.7778, 0.2272], ["C", "2i", 0.3504, 0.2751, 0.2359], ["F", "2i", 0.1742, 0.4697, 0.8641], ["F", "2i", 0.2304, 0.6709, 0.0652], ["F", "2i", 0.2659, 0.4362, 0.6696], ["F", "2i", 0.4538, 0.8852, 0.3862], ["F", "2i", 0.4571, 0.152, 0.809]]}}, "measured": ["Measured at 100 K: a = 5.978 Å, b = 7.223 Å, c = 13.470 Å, α = 91.63°, β = 90.30° and γ = 95.32° (Doshi et al., Organometallics, 2012; COD 4068002). The relaxed volume is 6.6% smaller. In the measured cell, the relaxed fractional coordinates put every atom but H within 0.11 Å of its measured place, and every H within 0.72 Å. A measured place of H is often rough, above all where it was found with X-rays, which hardly see H and put it too near the atom that it is bonded to."], "notes_on_the_results": {"notes": ["DFT reaches this structure both by itself and after a learned potential has taken the relaxation's first steps. No distortion of lower symmetry was looked for, except any that an order of spins or orbitals brings, so the crystal may be unstable against one.", "Its volume ends 7% smaller than in the measured structure from which it began. The calculation leaves out thermal and zero-point expansion.", "The strongest bonds, judged by their lengths, form separate CuC₁₂NH₇F₅ groups, and the shortest contact between those is H–H at 2.41 Å. Between atoms other than H it is F–F at 2.84 Å.", "No moments survive from a start with parallel spins.", "The band gap is direct, at the zone-boundary point k = (0.5, 0, −0.5). The valence bands are as high at the zone-boundary point k = (0.5, 0, 0), to within 0.01 eV. Here k is in the reciprocal axes of the conventional cell."]}, "run_times": {"relaxation_and_ground_state": ["The learned potential PET-MAD, first guess at the structure, which DFT may not use (52 atoms): 64 s on 4 vCPUs (AMD EPYC).", "r²SCAN+rVV10 single point, 2 runs (52 atoms, 16 k-points, spin-polarised): 13 to 15 s each on 16 vCPUs (AMD EPYC).", "r²SCAN+rVV10 relaxation, 4 runs (52 atoms): from 17 s (24 k-points, 2 steps) to 38 s (16 k-points, 15 steps) on 16 vCPUs (AMD EPYC), summing to 1.8 min.", "r²SCAN+rVV10 single point with band energies, 2 runs (52 atoms, 24 k-points): 21 s (bands at 45 k-points) and 25 s (bands at 82 k-points) on 16 vCPUs (AMD EPYC).", "Together these used 53 vCPU-minutes."]}}